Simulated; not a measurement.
{"formula": "ScPSe", "space_group": "Pnma", "property": "band gap", "method": {"name": "HSE06, without phonons or spin–orbit coupling, but for the values that name the coupling", "program": "dft", "known_error": "In our tests on 27 semiconductors to which it gave under 1 eV, HSE06 missed the measured gap by 0.2 eV on average."}, "notes": ["The change that spin–orbit coupling makes to the gap is from HSE06 made self-consistent with it.", "Coordinates of k are in the reciprocal axes of the conventional cell."], "caution": "The crystal's structure or ground state is in some doubt; see the notes after the results.", "values": {"band_gap_eV": 0.16, "gap_type": "indirect", "valence_top_at": "zone-boundary point k = (0.5, 0, 0.5)", "conduction_bottom_at": "Γ", "least_direct_gap_eV": 0.63, "least_direct_gap_at": "zone-boundary point k = (0.5, 0, 0.5)", "band_gap_with_spin_orbit_eV": 0.15, "least_direct_gap_with_spin_orbit_eV": 0.62}, "structure": {"cell": {"a": 6.842, "b": 3.602, "c": 8.954}, "sites": [["Sc", "4c", 0.2239, 0.25, 0.1641], ["P", "4c", 0.0933, 0.25, 0.4618], ["Se", "4c", 0.0812, 0.25, 0.8503]], "relaxed_in": "r²SCAN", "starting_structure": "a calculated one from the Alexandria database"}, "ground_state": {"method": "r²SCAN", "program": "dft", "energy_above_hull_meV_per_atom": 71, "band_gap_eV": 0.0, "magnetic_order": "none"}, "notes_on_the_results": {"notes": ["The remaining notes are on the crystal's structure and ground state.", "The ground state's bands, in r²SCAN, touch or overlap only slightly, and that functional can close a real gap."]}, "run_times": {"this_property": ["HSE06 single point with band energies, 6 runs (12 atoms): from 17 s (32 k-points, bands at 4 k-points) to 30 s (72 k-points, bands at 4 k-points) on 16 vCPUs (AMD EPYC), summing to 2.3 min.", "r²SCAN+SOC single point with band energies (12 atoms, 120 k-points, with a search for the band edges over many further k-points): 16 s on 16 vCPUs (AMD EPYC).", "HSE06+SOC single point with band energies, 2 runs (12 atoms, 45 k-points): 98 s (bands at 1 k-point) and 2.3 min (bands at 7 k-points) on 32 vCPUs (AMD EPYC).", "Together these used 2.8 vCPU-hours."]}}